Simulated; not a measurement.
{"formula": "Hf6ZnGa", "space_group": "P4/mmm", "property": "optical response and colour of a metal", "method": {"name": "r²SCAN", "program": "dft", "known_error": "In our tests on 21 metals, its reflectance near 633 nm missed the measured one by 4 percentage points in the median, but by 19 to 28 in copper, TiN and AuAl₂, and in an earlier test by 38 in VN."}, "notes": ["The spectrum is that of independent particles, without local fields or spin–orbit coupling. The free electrons' damping isn't calculated, but taken as 0.1 eV. The transitions between bands are smeared by 0.1 eV, and their lifetimes, which would smooth peaks and dips, are left out.", "A reflectance is a flat surface's at normal incidence, and the colour is that of its mirror reflection in daylight. They and ε are means over polarisations. The film is free-standing and has that mean ε, and the sunlight is AM1.5G. The sphere is far smaller than the wavelength, and a value for a range is a mean over photon energy.", "The lowest plasmon is taken as the first energy at which ε₁ rises through zero with an ε₂ under 2, or under 5 if that zero is sharp. The strongest peak of energy loss can lie far higher. Over 8 eV ε₁ often grazes zero, so the plasmon can be many eV wide, and another zero could have counted. Its energy hasn't been tested against measurement."], "values": {"unscreened_plasma_energy_of_free_electrons_eV": 3.52, "polarisation_of_plasmon_and_onset": "none, as they are those of the mean ε", "lowest_plasmon_eV": 17.36, "interband_onset_eV": null, "reflectance_percent": {"450 nm": 57, "550 nm": 63, "633 nm": 61, "650 nm": 60}, "permittivity_at_633_nm": {"ε1": -3.0, "ε2": 27}, "interband_ε2": {"0.5 eV": 63, "0.75 eV": 48, "1 eV": 55, "1.25 eV": 44, "1.5 eV": 36, "2 eV": 27, "3 eV": 13, "5 eV": 8.3}, "plasmonic_quality_−ε1/ε2_at_633_nm": 0.11, "colour_CIELAB": {"L*": 82, "a*": -1, "b*": 4, "C*": 5}, "sunlight_absorbed_by_an_opaque_piece_percent": 37, "daylight_through_a_10_nm_film_percent": 19, "width_of_hyperbolic_range_eV": 0.0, "absorption_of_a_small_sphere_in_water_um2_per_um3": {"400 to 700 nm": 15, "700 to 1350 nm": 3.7}, "mean_interband_ε2_from_800_to_2500_nm": 49}, "structure": {"cell": {"a": 4.291, "c": 8.573}, "sites": [["Hf", "1a", 0, 0, 0], ["Hf", "1b", 0, 0, 0.5], ["Hf", "4i", 0, 0.5, 0.2501], ["Zn", "1c", 0.5, 0.5, 0], ["Ga", "1d", 0.5, 0.5, 0.5]], "relaxed_in": "r²SCAN", "starting_structure": "a guess, made by putting other elements into a known structure and scaling its cell"}, "ground_state": {"method": "r²SCAN", "program": "dft", "energy_above_hull_meV_per_atom": 84, "magnetic_order": "none"}, "notes_on_the_results": {"notes": ["The mean ε₁ first rises through zero at 0.64 eV, but with an ε₂ of 57 that is too damped to count as a plasmon. The lowest zero that is sharp, or has little loss, is the plasmon at 17.36 eV.", "The mean ε₂ of the transitions between bands is already over 1 at 0.3 eV, the lowest energy that is looked at, so no onset is given. A clear window, in which it stays under 1 just above the plasmon, is looked for only where the plasmon lies under 5 eV.", "The absorption of a small sphere of it in water has no strong, clear peak between 0.5 and 5 eV, but rises to 65 μm² per μm³ by 5 eV. The sphere's plasmon needs ε₁ near −3.5 and a small ε₂.", "From 6.35 eV to 6.52 eV, ε₁ is negative for one polarisation and positive for another. But to count as hyperbolic it has to be larger in size than ε₂ in both, and no such range is 0.05 eV wide. Within that stretch it comes nearest at 6.45 eV, where ε is 0.52 + 7.2i across c and −0.51 + 7.3i along c."]}, "run_times": {"this_property": ["r²SCAN single point with independent-particle optics (8 atoms, 384 k-points, 192-point k-mesh for the optics, 168 bands, k·p interpolation between the k-points): 2.5 min on 4 vCPUs (Intel Xeon)."]}}